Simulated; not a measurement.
{"formula": "MgCdTe2", "space_group": "Pmn2_1", "property": "second-order optical susceptibility", "method": {"name": "r²SCAN perturbation theory to third order, for the electrons at low frequency with the ions held, on the structure from r²SCAN+rVV10", "program": "The DFT code, with our own scripts for the figures over directions", "known_error": "In our tests on 17 crystals with gaps over 1.5 eV in r²SCAN, a main entry was typically 15% from the one measured with infrared light and at worst 3 times it, in NaNO₂, and small entries were far rougher."}, "notes": ["The response has local fields but no excitons, and keeps r²SCAN's own gap, which is about 2.1 eV on its k-mesh, though a mesh can miss the band edges.", "d is half of χ⁽²⁾, in Voigt's notation with x, y and z along a, b and c. Symmetry, and Kleinman's at low frequency, gives the entries that aren't listed, and all change sign in the inverted crystal.", "A powder's d is Kurtz and Perry's root mean square over orientations, which ignores phase matching. The largest d is a size, without its sign.", "The values leave out spin–orbit coupling.", "The remaining notes are on the crystal's structure and ground state.", "The gap in r²SCAN+rVV10 is typically 20 to 30% too narrow, by our tests.", "With spin–orbit coupling a gap in r²SCAN+rVV10 is usually too narrow, so it needn't be nearer the real one than the gap without."], "values": {"powder_d_pm_per_V": 16.0, "largest_d_with_pump_and_harmonic_polarised_alike_pm_per_V": 32.2, "light_polarised_for_that_d": "along c", "d_pm_per_V": {"d33": 32.2, "d31": -14.3, "d32": -12.6}, "refractive_indices_for_light_polarised": {"along a": 2.449, "along b": 2.435, "along c": 2.458}, "miller_ratio_pm_per_V": 0.128}, "structure": {"cell": {"a": 4.587, "b": 7.908, "c": 7.498}, "sites": [["Mg", "2a", 0, 0.0815, 0], ["Cd", "2a", 0, 0.4142, 0.4996], ["Te", "2a", 0, 0.0777, 0.372], ["Te", "2a", 0, 0.4134, 0.8768]], "relaxed_in": "r²SCAN+rVV10", "starting_structure": "a calculated one from the Alexandria database"}, "ground_state": {"method": "r²SCAN+rVV10", "program": "dft", "energy_above_hull_meV_per_atom": 3, "magnetic_order": "none"}, "notes_on_the_results": {"notes": ["Miller's ratio is the powder's d over the cube of the mean linear susceptibility. The run bounds its own numerical error at 0.03 pm/V in an entry of d."]}, "run_times": {"this_property": ["r²SCAN DFPT Raman tensors and χ⁽²⁾ with their ground state (8 atoms, 45 k-points, 324-point k-mesh for the density and further k-points of its own for the field's response): 5.0 min on 16 vCPUs (AMD EPYC)."]}}